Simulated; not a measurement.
{"formula": "Ba3LaTa2O9", "space_group": "P-3m1", "property": "relaxed structure and formation energy", "method": {"name": "r²SCAN", "program": "dft", "known_error": "On oxides and halides in our tests, it missed measured formation enthalpies by 0.07 eV per atom and volumes by 1% on average. Its competing phases and elements may have used any of our builds. Put on one zero, their energies agreed within 0.13 meV per atom in nine of ten, but about one magnetic run in fifty ended in another state."}, "notes": ["A learned potential took the relaxation's first steps, and DFT finished it. No distortion of lower symmetry was looked for, except any that an order of spins or orbitals brings, so the crystal may be unstable against one.", "The values with spin–orbit coupling rest on a further run, with no atom moved. All the others leave it out.", "The hull is built from a list of measured and predicted phases of these elements, in the same method. Most of those were relaxed by a learned potential and then loosely by DFT, which in a few left the potential's cell as it was.", "In our tests the cohesive energies of 22 transition metals missed by 0.4 eV per atom on average, and a compound carries its elements' errors in proportion.", "The states at the Fermi level are averaged over about 0.1 eV.", "A label such as Ba1 counts that element's sites, in the structure's order.", "The formation energy is relative to bcc Ba, double hcp La, bcc Ta and O₂ molecules.", "Our list of phases has no other structure of this formula, so none was compared."], "structure": {"cell": {"a": 5.977, "c": 7.532}, "sites": [["Ba", "1a", 0, 0, 0], ["Ba", "2d", "1/3", "2/3", 0.3135], ["La", "1b", 0, 0, 0.5], ["Ta", "2d", "1/3", "2/3", 0.8425], ["O", "3e", 0.5, 0, 0], ["O", "6i", 0.1779, 0.8221, 0.6958]], "relaxed_in": "r²SCAN", "before_relaxation": {"source": "a calculated one from the Alexandria database", "space_group": "P-3m1", "cell": {"a": 6.033, "c": 7.573}, "sites": [["Ba", "1a", 0, 0, 0], ["Ba", "2d", "1/3", "2/3", 0.3143], ["La", "1b", 0, 0, 0.5], ["Ta", "2d", "1/3", "2/3", 0.8417], ["O", "3e", 0.5, 0, 0], ["O", "6i", 0.1777, 0.8223, 0.694]]}}, "values": {"formation_energy_eV_per_atom": -3.268, "energy_above_hull_meV_per_atom": 44, "cohesive_energy_eV_per_atom": 6.7, "band_gap_eV": 0.0, "states_at_fermi_level_per_eV_per_atom": 0.26, "unenhanced_sommerfeld_coefficient_mJ_per_K2_per_mol_of_atoms": 0.61, "density_g_per_cm3": 7.53, "volume_Å3_per_atom": 15.53, "magnetic_order": "none", "formation_energy_with_spin_orbit_eV_per_atom": -3.268, "band_gap_with_spin_orbit_eV": 0.0, "states_at_fermi_level_with_spin_orbit_per_eV_per_atom": 0.25, "dimensions_of_bonding": 3, "is_polar": false, "nearest_neighbours_Å": {"Ta–O": 1.95, "La–O": 2.36, "Ba–O": 2.92}, "neighbours": {"Ba1": "12 O (6 at 2.94 and 6 at 2.99 Å) [BaO₁₂ cuboctahedron]", "Ba2": "12 O (3 at 2.92, 6 at 2.99 and 3 at 3.30 Å) [BaO₁₂ cuboctahedron]", "La": "6 O at 2.36 Å [LaO₆ octahedron, angles 85 to 95°]", "Ta": "6 O (3 at 1.95 and 3 at 2.09 Å) [TaO₆ octahedron]", "O1": "2 Ta at 2.09 Å (180° apart) and 4 Ba (2 at 2.92 and 2 at 2.99 Å)", "O2": "1 Ta at 1.95 Å, 1 La at 2.36 Å and 4 Ba (1 at 2.94, 2 at 2.99 and 1 at 3.30 Å)"}, "shortest_distances_of_other_pairs_Å": {"Ba–Ta": 3.55, "Ba–La": 3.73}, "lowest_mixture_of_other_formulas": [{"formula": "Ba2LaTaO6", "space_group": "C2/m", "share_of_atoms": 0.667, "formation_energy_eV_per_atom": -3.376, "structure_is_from": "the Materials Project"}, {"formula": "Ba5Ta4O15", "space_group": "P-3m1", "share_of_atoms": 0.32, "formation_energy_eV_per_atom": -3.315, "structure_is_from": "the Materials Project"}, {"formula": "Ta", "space_group": "P-42_1m", "share_of_atoms": 0.013, "formation_energy_eV_per_atom": -0.01, "lies_below_the_elements_reference": true, "structure_is_from": "the Materials Project"}], "energy_above_that_mixture_meV_per_atom": 44}, "notes_on_the_results": {"notes": ["Through its 12 O, Ba1 shares faces with 6 Ba, 2 La and 6 Ta, and corners with 12 Ba. Through its 12 O, Ba2 shares faces with 6 Ba, 3 La and 5 Ta, and corners with 12 Ba. Through its 6 O, La shares faces with 8 Ba, and corners with 6 Ta. Through its 6 O, Ta shares faces with 8 Ba, and corners with 3 La and 3 Ta (Ta–O–Ta 180°).", "No lower state came from starting with parallel or opposed spins. The first, coarse run had moments, which died in the relaxation.", "Its Fermi level lies about 0.4 eV above a gap of about 3.7 eV, with 1 electron between them for every 15 atoms."]}, "run_times": {"relaxation_and_ground_state": ["The learned potential PET-MAD, first guess at the structure, which DFT may not use (15 atoms): 14 s on 4 vCPUs (AMD EPYC).", "r²SCAN single point, 6 runs (15 atoms): from 7 s (100 k-points, light settings) to 41 s (100 k-points, spin-polarised, light settings) on 4 vCPUs (AMD EPYC), summing to 96 s.", "r²SCAN single point, 5 runs: from 8 s (30 atoms, 50 k-points, spin-polarised, light settings) to 16 s (30 atoms, 72 k-points, spin-polarised, light settings) on 16 vCPUs (AMD EPYC), summing to 56 s.", "r²SCAN relaxation, 2 runs (15 atoms, 240 k-points, spin-polarised, 7 steps): 27 s each on 16 vCPUs (AMD EPYC).", "r²SCAN single point with band energies (15 atoms, 243 k-points, bands at 117 k-points): 13 s on 16 vCPUs (AMD EPYC).", "r²SCAN single point with density of states (15 atoms, 100 k-points, 800-point k-mesh for the density of states): 12 s on 16 vCPUs (AMD EPYC).", "r²SCAN+SOC single point with density of states (15 atoms, 100 k-points, 800-point k-mesh for the density of states): 29 s on 16 vCPUs (AMD EPYC).", "Together these used 51 vCPU-minutes."]}}